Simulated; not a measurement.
{"formula": "ScAuZn", "space_group": "Immm", "property": "electric field gradients and quadrupole couplings", "method": {"name": "r²SCAN", "program": "dft", "known_error": "These runs use's own PAW data, which differ from the ground state's."}, "notes": ["The gradients are for atoms at rest. Vzz is the tensor's principal value of largest size. A coupling is the size of eQVzz/h, for the isotope's tabulated quadrupole moment Q (Stone, IAEA, INDC(NDS)-0833, 2021).", "Spin–orbit coupling is left out, which can move the gradients at and beside Au. In our tests it moved some heavy elements' by next to nothing, and Bi's in Bi₂Se₃ by over half."], "caution": "Some of these results are doubtful; see the notes after them.", "structure": {"cell": {"a": 4.452, "b": 6.179, "c": 7.759}, "sites": [["Sc", "4g", 0, 0.2528, 0], ["Au", "4i", 0, 0, 0.3228], ["Zn", "4j", 0.5, 0, 0.1595]], "relaxed_in": "r²SCAN", "starting_structure": "a calculated one from the Alexandria database"}, "values": {"sites": {"Sc": {"Vzz_1e21_V_per_m2": 0.57, "asymmetry": 0.68, "isotope": "45Sc", "quadrupole_coupling_size_MHz": 3.04, "highest_NQR_line_MHz": 0.62}, "Au": {"Vzz_1e21_V_per_m2": 41.6, "asymmetry": 0.07, "Vzz_axis": "along b", "isotope": "197Au", "quadrupole_coupling_size_MHz": 550, "highest_NQR_line_MHz": 275}, "Zn": {"Vzz_1e21_V_per_m2": 10.6, "asymmetry": 0.12, "isotope": "67Zn", "quadrupole_coupling_size_MHz": 31.3, "highest_NQR_line_MHz": 9.36}}}, "ground_state": {"method": "r²SCAN", "program": "dft", "energy_above_hull_meV_per_atom": null, "magnetic_order": "none"}, "notes_on_the_results": {"notes": ["By Löwdin's projections in the DFT code, Au's d orbitals hold 9.65 electrons, and dxy + dx²−y² − (dxz + dyz)/2 − dz² is −0.04, with z along the axis of Vzz. These counts move charge from anions to cations, so they compare only between sites with like neighbours, and to about 0.03 electron. A positive imbalance makes Vzz more positive, but uneven p orbitals, which aren't counted, often outweigh it.", "The gradient at Au is less sure than the known error says. Those of linear gold(I) were 11 to 38% too small, and those of square-planar gold(III) up to 1.9 mm/s off, most of all where the measured one is near zero.", "At Sc and Zn, a coarser mesh of k-points may change the gradient by up to a quarter, or by 0.04 × 10²¹ V/m² where it is small.", "The remaining notes are on the crystal's structure and ground state.", "We don't give the energy above the hull, which is in doubt."]}, "run_times": {"this_property": ["r²SCAN single point with electric field gradients (6 atoms, 3,888 k-points): 1.9 min on 4 vCPUs (Intel Xeon).", "r²SCAN single point with electric field gradients on a coarser k-mesh as a check (6 atoms, 1,728 k-points): 48 s on 4 vCPUs (Intel Xeon).", "r²SCAN single point (6 atoms, 864 k-points): 21 s on 4 vCPUs (Intel Xeon).", "Together these used 12 vCPU-minutes."]}}